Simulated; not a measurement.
{"formula": "Ga3AlAs4", "space_group": "P-43m", "property": "a dopant's or impurity's charge states, levels and formation energy", "of": {"defect": "interstitial Ru"}, "series": ["Guests between the atoms in Ga3AlAs4 (P-43m)", "Ru between the atoms in different crystals"], "results": {"r²SCAN": {"method": {"name": "r²SCAN supercell at one k-point, searched from several starting structures in PBEsol, corrected for its size, and set against HSE06's band edges, with the energies of the states that are stable or nearly so from a larger supercell of 96 atoms at four k-points", "program": "VASP 6.6.1 for the supercells and the alignment of the band edges, and our DFT code for the host's permittivities, gap in HSE06 and competing phases, with our own scripts for the search, the relaxations and the size correction", "known_error": "As it's run here, against 10 measured levels of interstitials (all in Si or Ge), this method was 0.08 eV off on average, or 7% of the gap (18% at worst), where guessing mid-gap is 27% off. Any that it didn't find in the gap (2) count as at its edge. That passed our mark. As it's run here, against 33 measured levels of 4d and 5d metals on a site (21 in Si or Ge), this method was 0.18 eV off on average, or 14% of the gap (35% at worst), and mostly too high, where guessing mid-gap is 26% off. Any that it didn't find in the gap (5) count as at its edge. That passed our mark. The tests of the method as it's run here weren't blind: the calculation, and our rules for which values count, were refined after results on those cases had been seen, though nothing was fitted to them. Formation energies were checked only for 8 interstitial 3d metals in Si, and were 0.43 eV (16%) from measured ones on average, and mostly too low.", "formation_energies": "They are VASP's, all lowered by 0.07 eV, which is our DFT code's difference from it on single points at a charge of 0, each with its own elements. That is because VASP's PAW files here are lighter."}, "values": {"host_band_gap_in_HSE06_eV": 1.67, "stable_charges": [2, 1, 0], "transition_levels": [{"charges": "+2/+1", "above_valence_band_eV": 0.37, "below_conduction_band_eV": 1.3}, {"charges": "+1/0", "above_valence_band_eV": 0.68, "below_conduction_band_eV": 1.0}], "formation_energy_with_fermi_level_at_valence_band_top_eV": {"+3": 3.07, "+2": 2.26, "+1": 2.62, "0": 3.3, "-1": 5.22, "-2": 6.8}, "formation_energy_with_fermi_level_in_mid_gap_eV": 3.3, "growth_for_these_energies": {"favours_the_defect": "most", "chemical_potentials_from_elements_at_0_K_eV": {"Ru": -0.6}, "in_equilibrium_with": ["solid RuAs₂ from the Materials Project", "solid AlAs from the Materials Project", "solid Ru₂Al₃ from the Materials Project"]}, "unpaired_electrons": {"+2": 0, "+1": 1, "0": 2}, "capture_of_a_carrier": {"check_of_the_relaxation_energy": {"method": "r²SCAN in VASP, on its own structures, corrected for each cell's size", "in_the_first_supercell_at_one_k_point_eV": 0.16, "in_96_atoms_with_four_k_points_eV": 0.16}, "charge_before": 1, "captures": "electron", "zero_phonon_line_eV": 1.0, "relaxation_energy_eV": 0.16, "mean_phonon_energy_meV": 24, "huang_rhys_factor": 6.6, "classical_barrier_to_nonradiative_capture_eV": 1.09, "emission_peak_if_radiative_eV": 0.84, "emission_width_at_300_K_eV": 0.22}}, "bader_charges": {"method": "Bader's partition of r²SCAN's density in our DFT code, on VASP's structures and spins, in units of e. They are usually much smaller than formal charges.", "by_the_cell's_charge": {"+2": {"guest": -0.04, "nearest_neighbours": [{"element": "Ga", "count": 3, "mean_charge": 0.79, "in_the_perfect_crystal": 0.77}, {"element": "Al", "count": 1, "mean_charge": 2.14, "in_the_perfect_crystal": 2.1}, {"element": "As", "count": 6, "mean_charge": -1.0, "in_the_perfect_crystal": -1.1}]}, "+1": {"guest": -0.13, "nearest_neighbours": [{"element": "Ga", "count": 3, "mean_charge": 0.77, "in_the_perfect_crystal": 0.77}, {"element": "Al", "count": 1, "mean_charge": 2.13, "in_the_perfect_crystal": 2.1}, {"element": "As", "count": 6, "mean_charge": -1.03, "in_the_perfect_crystal": -1.1}]}, "0": {"guest": -0.23, "nearest_neighbours": [{"element": "Ga", "count": 3, "mean_charge": 0.74, "in_the_perfect_crystal": 0.77}, {"element": "Al", "count": 1, "mean_charge": 2.13, "in_the_perfect_crystal": 2.1}, {"element": "As", "count": 6, "mean_charge": -1.07, "in_the_perfect_crystal": -1.1}]}}}, "second_code": {"method": "Our DFT code repeated the stable states in r²SCAN as single points on VASP's structures and spins, with its own PAW files and its own energies of the elements. It then searched each for a lower electronic state, with the spin free and the atoms held. The structures, the band edges, any change in a larger supercell and any hydrogen-like estimate are taken from the first calculation, so those aren't checked.", "levels_above_valence_band": {"(+2/+1)": {"VASP_eV": 0.37, "dft_eV": 0.35, "difference_as_percent_of_the_gap": -0.8}, "(+1/0)": {"VASP_eV": 0.68, "dft_eV": 0.65, "difference_as_percent_of_the_gap": -1.6}}, "formation_energy_from_the_elements_in_mid_gap": {"VASP_eV": 2.77, "dft_eV": 2.7, "difference_as_percent": -2.5}, "search_by_charge": {"+2": "It found no state more than 0.05 eV lower.", "+1": "It found no state more than 0.05 eV lower.", "0": "It found no state more than 0.05 eV lower."}}, "g0w0": {"method": "Our DFT code ran G₀W₀ from r²SCAN, without spin–orbit coupling, on the host's own cell, with a k-mesh of 3×3×3, and on the defect's closed shells, with the supercell's 48 sites and one k-point. A closed shell's quasiparticle gives the level with the atoms held, and our own code corrects that for the cell's size, taking its charge as a point. VASP's energy of the relaxation that follows is added where an electron leaves, and subtracted where one arrives. A level that takes several electrons at once is the mean of its steps. These levels weren't converged in the cell's size or checked against measurements, and a d or f level can depend strongly on the functional from which G₀W₀ starts.", "host's_gap_eV": 1.77, "levels": {"(+2/+1)": {"r²SCAN's_level_as_percent_of_HSE06's_gap": 22, "G₀W₀'s_level_above_its_valence_band_eV": 0.52, "as_percent_of_its_gap": 30, "steps": [{"from_charge": 2, "to_charge": 1, "G₀W₀'s_level_with_the_atoms_held_eV": 0.59, "r²SCAN's_relaxation_energy_eV": 0.16, "change_in_a_larger_supercell_eV": 0.08}]}}}}, "HSE06": {"method": {"name": "HSE06 supercell at one k-point, with the atoms relaxed from where r²SCAN left them after a search in PBEsol, and corrected for its size, with r²SCAN's changes of energy in a larger supercell of 96 atoms at four k-points", "program": "Our DFT code, after the semilocal runs in VASP 6.6.1, with our own scripts for the search, the relaxations and the size correction", "known_error": "As it's run here, against 9 measured levels of interstitials (all in Si or Ge), this method was 0.13 eV off on average, or 12% of the gap (28% at worst), where guessing mid-gap is 26% off. Any that it didn't find in the gap (2) count as at its edge. That missed our pass mark, since it lacked over a fifth of the levels. It gave no value for 1 more. As it's run here, against 33 measured levels of 4d and 5d metals on a site (21 in Si or Ge), this method was 0.12 eV off on average, or 10% of the gap (32% at worst), and mostly too high, where guessing mid-gap is 26% off. Any that it didn't find in the gap (6) count as at its edge. That passed our mark. The tests of the method as it's run here weren't blind: the calculation, and our rules for which values count, were refined after results on those cases had been seen, though nothing was fitted to them."}, "values": {"host_band_gap_eV": 1.67, "stable_charges": [2, 1, 0], "transition_levels": [{"charges": "+2/+1", "above_valence_band_eV": 0.33, "below_conduction_band_eV": 1.34}, {"charges": "+1/0", "above_valence_band_eV": 0.7, "below_conduction_band_eV": 0.97}], "capture_of_a_carrier": {"check_of_the_relaxation_energy": {"method": "r²SCAN in VASP, on its own structures, corrected for each cell's size", "in_the_first_supercell_at_one_k_point_eV": 0.16, "in_96_atoms_with_four_k_points_eV": 0.16}, "charge_before": 1, "captures": "electron", "zero_phonon_line_eV": 0.97, "relaxation_energy_eV": 0.18, "mean_phonon_energy_meV": 24, "huang_rhys_factor": 7.7, "classical_barrier_to_nonradiative_capture_eV": 0.86, "emission_peak_if_radiative_eV": 0.79, "emission_width_at_300_K_eV": 0.24}}}, "DD-RSH-CAM": {"method": {"name": "DD-RSH-CAM supercell at one k-point, with the atoms relaxed from where r²SCAN left them after a search in PBEsol, and corrected for its size, with r²SCAN's changes of energy in a larger supercell of 96 atoms at four k-points", "program": "Our DFT code, after the semilocal runs in VASP 6.6.1, with our own scripts for the search, the relaxations and the size correction", "known_error": "As it's run here, against 9 measured levels of interstitials (all in Si or Ge), this method was 0.23 eV off on average, or 20% of the gap (54% at worst), and mostly too high, where guessing mid-gap is 26% off. Any that it didn't find in the gap (2) count as at its edge. That missed our pass mark, since it lacked over a fifth of the levels. It gave no value for 1 more. As it's run here, against 31 measured levels of 4d and 5d metals on a site (21 in Si or Ge), this method was 0.17 eV off on average, or 13% of the gap (32% at worst), and mostly too high, where guessing mid-gap is 25% off. Any that it didn't find in the gap (6) count as at its edge. That passed our mark. It gave no value for 2 more. The tests of the method as it's run here weren't blind: the calculation, and our rules for which values count, were refined after results on those cases had been seen, though nothing was fitted to them."}, "values": {"host_band_gap_eV": 1.89, "stable_charges": [2, 1, 0], "transition_levels": [{"charges": "+2/+1", "above_valence_band_eV": 0.29, "below_conduction_band_eV": 1.6}, {"charges": "+1/0", "above_valence_band_eV": 0.63, "below_conduction_band_eV": 1.26}], "capture_of_a_carrier": {"check_of_the_relaxation_energy": {"method": "r²SCAN in VASP, on its own structures, corrected for each cell's size", "in_the_first_supercell_at_one_k_point_eV": 0.16, "in_96_atoms_with_four_k_points_eV": 0.16}, "charge_before": 1, "captures": "electron", "zero_phonon_line_eV": 1.26, "relaxation_energy_eV": 0.19, "mean_phonon_energy_meV": 24, "huang_rhys_factor": 8.2, "classical_barrier_to_nonradiative_capture_eV": 1.46, "emission_peak_if_radiative_eV": 1.07, "emission_width_at_300_K_eV": 0.24}}}}, "agreement": "The functionals r²SCAN, HSE06 and DD-RSH-CAM agree that this defect can turn positive (a donor level), and that it is stable at a charge of +2, +1 and 0. A level counts here however deep it is, and needn't dope the crystal. Of the levels that can be compared, (+1/0) differs most: r²SCAN, HSE06 and DD-RSH-CAM put it 41%, 42% and 33% of the way up their gaps, and differ by 9% of the gap. These results aren't independent: the hybrids start from r²SCAN's structures and spins, or from each other's, and try no other charge, and r²SCAN takes HSE06's band edges.", "formation_energy_from_the_elements_in_mid_gap": {"about": "The guest comes from its element at 0 K, and any atom that it replaces returns to its own, so no compound limits their chemical potentials. The Fermi level is in the middle of HSE06's gap, and each method has its own lowest charge there. The elements have r²SCAN's structures and magnetic orders in each method, but for weak moments and moves worth under 0.05 eV, and any change that r²SCAN found in a larger supercell is added in each. Unless it's noted otherwise, the r²SCAN and rev-vdW-DF2 values are VASP's, shifted by our DFT code's difference from it on single points in r²SCAN. The HSE06 value comes from the same code and supercells as its levels, with no dispersion forces. The rev-vdW-DF2 value comes from single points in VASP on r²SCAN's structures and spins, at each charge within 0.5 eV of the lowest in r²SCAN. HSE06's and rev-vdW-DF2's formation energies haven't been checked against measurements. HSE06's value rests on elemental Ru, and a hybrid is poorly suited to a metal with partly filled d bands.", "r²SCAN": {"program": "VASP, shifted towards our DFT code", "charge": 0, "energy_eV": 2.7}, "HSE06": {"program": "our DFT code", "charge": 0, "energy_eV": 2.27, "by_charge_with_fermi_level_at_valence_band_top_eV": {"+2": 1.24, "+1": 1.57, "0": 2.27}}, "rev-vdW-DF2": {"program": "VASP, shifted towards our DFT code", "charge": 0, "energy_eV": 2.99}, "agreement": {"on_the_sign": "they agree", "spread_eV": 0.72, "spread_as_percent_of_the_mean_size": 27}}, "explaining_quantities": {"about": "These are for the first supercell, and the charges that came out stable, except those whose energy is only an estimate. Each functional relaxes from the last one's structure, and stops once it's predicted to gain under 8 meV more (16 in r²SCAN, after its first step), so distances may be a few hundredths of an Å off its own minimum, or still the last one's. One k-point can split bonds that should be equal, by as much as 6% for a soft centre in a narrow gap, and so a splitting of that size doesn't show a real distortion. A guest's move off its site may be false too. Orbitals are Kohn–Sham ones at the supercell's one k-point, which misses the band edges, and count from that functional's own valence-band top with no correction for the cell's charge, so they aren't transition levels. The nearest atoms needn't all be bonded.", "host_band_edges_on_r²SCAN's_structure_with_the_mean_potentials_aligned": {"r²SCAN": {"valence_band_top_eV": 0.0, "conduction_band_bottom_eV": 1.28}, "HSE06": {"valence_band_top_eV": -0.18, "conduction_band_bottom_eV": 1.49}}, "host_static_permittivity_in_r²SCAN_principal_values": [12.6, 12.6, 12.6], "r²SCAN": {"moments_and_shares": "within VASP's atomic spheres", "by_charge": {"+2": {"nearest_atoms_Å": {"Al": [2.55], "Ga": [2.6, 2.63, 2.64], "As": [2.79, 2.79, 2.79, 2.8, 2.8, 2.81]}, "largest_move_of_a_host_atom_Å": 0.18, "the_cell's_moment_μB": 0, "highest_filled_orbital": {"eV": -0.54, "percent_on_the_guest": 40}, "lowest_empty_orbital": {"eV": 0.61, "percent_on_the_guest": 58}}, "+1": {"nearest_atoms_Å": {"Al": [2.53], "Ga": [2.57, 2.59, 2.59], "As": [2.78, 2.78, 2.79, 2.8, 2.91, 2.93]}, "largest_move_of_a_host_atom_Å": 0.16, "the_cell's_moment_μB": 1, "moment_on_the_guest_μB": 0.78, "highest_filled_orbital": {"eV": 0.3, "percent_on_the_guest": 56}, "lowest_empty_orbital": {"eV": 0.78, "percent_on_the_guest": 58}}, "0": {"nearest_atoms_Å": {"Al": [2.51], "Ga": [2.54, 2.54, 2.54], "As": [2.85, 2.85, 2.87, 2.87, 2.88, 2.89]}, "largest_move_of_a_host_atom_Å": 0.09, "the_cell's_moment_μB": 2, "moment_on_the_guest_μB": 1.5, "highest_filled_orbital": {"eV": 0.54, "percent_on_the_guest": 58}, "lowest_empty_orbital": {"eV": 1.81, "percent_on_the_guest": 55}}}}, "HSE06": {"moments_and_shares": "Hirshfeld's and Voronoi's, in our DFT code", "by_charge": {"+2": {"nearest_atoms_Å": {"Al": [2.56], "Ga": [2.62, 2.65, 2.65], "As": [2.77, 2.78, 2.78, 2.78, 2.79, 2.79]}, "largest_move_of_a_host_atom_Å": 0.19, "the_cell's_moment_μB": 0, "highest_filled_orbital": {"eV": -0.68, "percent_on_the_guest": 15}, "lowest_empty_orbital": {"eV": 1.13, "percent_on_the_guest": 42}}, "+1": {"nearest_atoms_Å": {"Al": [2.53], "Ga": [2.58, 2.6, 2.6], "As": [2.77, 2.77, 2.78, 2.78, 2.91, 2.93]}, "largest_move_of_a_host_atom_Å": 0.17, "the_cell's_moment_μB": 1, "moment_on_the_guest_μB": 0.75, "highest_filled_orbital": {"eV": 0.09, "percent_on_the_guest": 34}, "lowest_empty_orbital": {"eV": 1.37, "percent_on_the_guest": 43}}, "0": {"no_atom_moved_in_this_functional": true, "nearest_atoms_Å": {"Al": [2.51], "Ga": [2.54, 2.54, 2.54], "As": [2.85, 2.85, 2.87, 2.87, 2.88, 2.89]}, "largest_move_of_a_host_atom_Å": 0.09, "the_cell's_moment_μB": 2, "moment_on_the_guest_μB": 1.48, "highest_filled_orbital": {"eV": 0.37, "percent_on_the_guest": 37}, "lowest_empty_orbital": {"eV": 2.27, "percent_on_the_guest": 5}}}}, "DD-RSH-CAM": {"moments_and_shares": "Hirshfeld's and Voronoi's, in our DFT code", "by_charge": {"+2": {"nearest_atoms_Å": {"Al": [2.56], "Ga": [2.63, 2.66, 2.66], "As": [2.76, 2.77, 2.77, 2.77, 2.78, 2.79]}, "largest_move_of_a_host_atom_Å": 0.2, "the_cell's_moment_μB": 0, "highest_filled_orbital": {"eV": -0.72, "percent_on_the_guest": 8}, "lowest_empty_orbital": {"eV": 1.33, "percent_on_the_guest": 42}}, "+1": {"nearest_atoms_Å": {"Al": [2.53], "Ga": [2.58, 2.6, 2.61], "As": [2.76, 2.77, 2.77, 2.78, 2.9, 2.93]}, "largest_move_of_a_host_atom_Å": 0.17, "the_cell's_moment_μB": 1, "moment_on_the_guest_μB": 0.82, "highest_filled_orbital": {"eV": -0.07, "percent_on_the_guest": 27}, "lowest_empty_orbital": {"eV": 1.51, "percent_on_the_guest": 42}}, "0": {"nearest_atoms_Å": {"Al": [2.5], "Ga": [2.55, 2.55, 2.55], "As": [2.84, 2.84, 2.85, 2.87, 2.87, 2.88]}, "largest_move_of_a_host_atom_Å": 0.09, "the_cell's_moment_μB": 2, "moment_on_the_guest_μB": 1.57, "highest_filled_orbital": {"eV": 0.16, "percent_on_the_guest": 30}, "lowest_empty_orbital": {"eV": 2.31, "percent_on_the_guest": 5}}}}}, "structure": {"host": {"relaxed_in": "r²SCAN", "relaxed_by": "our DFT code", "cell": {"a": 5.671}, "sites": [["Ga", "3c", 0, 0.5, 0.5], ["Al", "1a", 0, 0, 0], ["As", "4e", 0.2498, 0.2498, 0.2498]], "starting_structure": "an ordered model of a disordered alloy, made by putting other elements into a structure from the Materials Project or the Crystallography Open Database and relaxing it with the learned potential PET-OMat"}, "defect_in_r²SCAN": {"supercell_vectors_Å": [[-5.671, -5.671, 5.671], [-5.671, 5.671, 5.671], [-5.671, 0.0, -11.342]], "the_16_nearest_atoms_from_the_guest_by_charge_Å": {"+2": [["Al", 1.46, -1.47, -1.48], ["Ga", -1.49, -1.51, 1.5], ["Ga", 1.53, 1.51, 1.52], ["Ga", -1.54, 1.51, -1.51], ["As", -0.01, 2.79, 0.0], ["As", -0.05, 0.0, -2.79], ["As", 2.79, 0.0, 0.01], ["As", 0.0, -2.8, 0.0], ["As", 0.03, 0.0, 2.8], ["As", -2.81, 0.0, 0.01], ["Ga", 1.41, 1.41, -4.24], ["Ga", -1.43, 1.41, 4.24], ["Ga", 4.22, -1.46, 1.44], ["Ga", -1.44, 4.24, 1.42], ["Ga", 4.25, 1.42, -1.43], ["Al", -4.24, -1.45, -1.42]], "+1": [["Al", 1.5, -1.44, -1.44], ["Ga", -1.53, -1.46, 1.45], ["Ga", -1.56, 1.46, -1.45], ["Ga", 1.56, 1.47, 1.45], ["As", -0.03, 0.0, -2.78], ["As", 0.04, 0.0, 2.78], ["As", 0.01, -2.79, 0.0], ["As", 0.0, 2.8, 0.0], ["As", 2.91, -0.01, -0.01], ["As", -2.93, 0.0, 0.02], ["Ga", 1.41, 1.42, -4.21], ["Ga", -1.41, 1.42, 4.22], ["Ga", -1.42, 4.24, 1.42], ["Ga", -1.45, -4.23, -1.41], ["Ga", 1.45, -4.23, 1.42], ["Al", 1.45, -1.43, 4.23]], "0": [["Al", 1.44, -1.45, -1.45], ["Ga", -1.46, -1.47, 1.47], ["Ga", 1.46, 1.47, 1.47], ["Ga", -1.48, 1.47, -1.46], ["As", -0.01, -0.01, -2.85], ["As", 2.85, -0.01, 0.0], ["As", 0.0, -2.87, 0.0], ["As", 0.0, 0.0, 2.87], ["As", -2.88, -0.01, 0.01], ["As", 0.0, 2.89, 0.0], ["Ga", 1.4, 1.42, -4.25], ["Ga", 4.24, -1.43, 1.43], ["Ga", -1.44, -1.43, -4.25], ["Ga", 4.26, 1.42, -1.41], ["Ga", -1.42, 1.43, 4.26], ["Ga", 1.43, -4.26, 1.43]]}}}, "notes": {"on all the methods": ["Charges from +4 to −4 were calculated, in a supercell of 48 atoms whose images lie 9.8 Å apart. There, at one mean-value k-point, away from Γ, VASP relaxed 187 defect structures with PBEsol, and then, with r²SCAN, the best at each charge that the defect held. A relaxation stops, often at its first step in the second functional, once it is predicted to gain under 4 meV more in the first or 8 meV in the second (16 after its first step), and that gain is counted. One that runs out of steps may have up to 50 meV left. The size correction (after Kumagai and Oba) uses a static permittivity of 12.6. Of the structures in PBEsol, 120 began from random places, at charges of +2, +1, 0, −1 and −2. An earlier best structure at each such charge was also relaxed further in PBEsol, towards a tolerance of 0.2 meV. Where PBEsol left other forms near the best there, the lowest few were relaxed in r²SCAN too. Last, four in PBEsol began from the best structure of a nearby charge. That stage, with its finds carried to nearby charges, lowered the first supercell's own state by 0.13 eV at −1.", "Only its likeliest places and some random ones were calculated, so a lower one may have been missed.", "A guest that takes a host atom's site, and leaves that atom between the others, can count as this defect too, but the search often misses such forms. The values aren't compared with those of the two as separate defects, which may cost less.", "Only the nearest neighbours are listed, so longer bonds may be left out.", "Every value leaves out spin–orbit coupling, which in r²SCAN narrows the host's gap by 0.10 eV (8%).", "The host was relaxed with its symmetry kept. On a coarser k-mesh that both codes took, VASP's gap with the supercell's PAW files differs from our DFT code's in HSE06 by −0.017 eV (−1.0%), and in DD-RSH-CAM by −0.084 eV (−4.5%). The conduction-band bottom is set by our DFT code's gap, so depths below it from VASP's cells would change by as much against VASP's own.", "DD-RSH-CAM's share of exact exchange comes from the electronic permittivity in r²SCAN, and wasn't made self-consistent. Fitted to the screening in the random-phase approximation on r²SCAN's bands, its inverse range is 1.20 Å⁻¹.", "The search can still miss a lower structure. In 91 settled defects of a random sample, twelve further random starting structures at each charge that they held lowered the least energy at some Fermi level by over 0.1 eV in 11, in r²SCAN's first supercell. The median of those falls was 0.4 eV (17% of the gap), and the largest 1.9 eV. Counting unstable charges too, 27 of 424 states fell by over 0.1 eV. This record's search had one more round than was tested there, and how often that still misses a structure wasn't measured.", "At a charge of −1, the search's last stage replaced its earlier state, for a gain of under 0.5 eV. That earlier state could still be the lower in a larger supercell or a hybrid.", "To scale any error here, 0.1 eV is 6% of this crystal's gap in HSE06. The tests and other runs of ours that the methods' notes cite mostly used earlier builds of the programs."], "on r²SCAN": ["Aligned by the mean electrostatic potential, HSE06's valence-band top lies 0.18 eV below r²SCAN's, and its conduction-band bottom 0.21 eV above r²SCAN's, whose gap is 1.28 eV with the supercell's settings. Unless it is said below, a deep level stays put while those edges move, so its depth changes by that edge's shift.", "With r²SCAN, VASP also relaxed the states that are stable or nearly so in a larger supercell, of 96 atoms whose images lie 13.9 Å apart, and corrected them likewise. That changed their energies by −0.06 eV at +2, +0.03 eV at +1, −0.01 eV at 0, +0.04 eV at −1 and +0.06 eV at −2. In that cell they and the perfect crystal were last relaxed with four k-points in place of one, which by itself changed their energies by up to 0.06 eV. The results include those changes, while the structures and the relaxation that follows a capture are the first cell's. Any other charge takes the change of the nearest one that was repeated. Counting from the valence-band top, the first cell alone gave (+2/+1) at 0.28 eV; (+1/0) at 0.71 eV.", "No negative state was found to be stable in the gap (though the crossing (0/−2) lies only 0.08 eV inside the conduction band).", "At a charge of +2, it has 1 Al at 2.55 Å, 3 Ga at 2.60 to 2.64 Å and 6 As at 2.80 Å. At a charge of +1, with one unpaired electron and 82% of the atoms' spin on one Ru, it has 1 Al at 2.53 Å, 3 Ga at 2.58 Å and 6 As at 2.78 to 2.93 Å. At a charge of 0, with two unpaired electrons and 83% of the atoms' spin on one Ru, it has 1 Al at 2.51 Å, 3 Ga at 2.54 Å and 6 As at 2.85 to 2.89 Å.", "At a charge of −2 it or the atoms near it can rearrange, but the best such structure that was found misses being stable by 0.15 eV where it comes nearest: it has 3 Ga at 2.39 to 2.49 Å, 3 As at 2.45 to 2.60 Å and 1 Al at 2.58 Å, and one Ga atom has moved 1.3 Å towards it.", "These energies put the crystal 3 meV per atom above its competing phases of other formulas, which is within the functional's error, so it is taken as level with them, which narrows the chemical potentials' range or fixes them. From its element at 0 K, whatever else that would form, it costs 0.60 eV less.", "At a charge of +1 the defect can capture an electron from the conduction-band bottom, which frees 1.00 eV. The atoms then move, by 2.7 amu^½ Å in mass-weighted distance, and give 0.16 eV to phonons, so the emission peaks at 0.84 eV. Of that relaxation, 0.03 eV is the correction for the cell's size, mostly for the ions' polarisation beyond it. The motion and its forces are only those within the cell. By the forces that set off that motion, the phonons' mean energy is 24 meV, and so the Huang–Rhys factor is 6.6. That makes the band 0.15 eV wide at half its height in the cold, and 0.22 eV at 300 K. The two states' parabolas cross 1.1 eV up, which is the classical barrier to capture without light. Any error in HSE06's gap passes into these energies. Stiff modes rule the phonons' mean energy, so the Huang–Rhys factor is a lower bound. This isn't the light of a transition within Ru's own d or f shells, which wasn't calculated. In our tests of an earlier version of this method in GaN, emission peaks were 0.15 to 0.9 eV too low, or 4 to 26% of its gap.", "Where Ru has a partly filled d or f shell, its levels are less sure, since r²SCAN misplaces such a shell.", "With the Fermi level at the valence-band top, the formation energy is 4.43 eV at a charge of +4, 9.52 eV at −3 and 12.49 eV at −4. By these runs those charges are never stable, and in a larger cell the defect may not keep them.", "The size correction reaches 1.6 eV in the first supercell, so the energy at a charge of +3 is less sure.", "The chemical potentials rest on energies at 0 K in r²SCAN, by our DFT code, of the elements, the host and any competing phases, each relaxed within its symmetry and searched for lower magnetic states in small cells. Those phases were picked from lists of known and predicted crystals by earlier calculations and learned potentials' estimates, so one may have been missed. Unmeasured cells that seem to be only the host with a little of the guest weren't counted."], "on HSE06": ["Our DFT code then relaxed the perfect cell and nine of the defect's structures in HSE06, on the same lattice. The perfect cell's atoms hardly moved. The valence-band top and the gap of 1.67 eV are HSE06's by our DFT code for the crystal's own cell, whose atoms were relaxed likewise, but on a k-mesh and with its symmetry kept. That hardly changed the gap.", "At each structure's end our DFT code searched for a lower electronic state, with the net spin free. The atoms were held in that search, so it can miss a state that is lower only once they have moved. At a charge of +4 it found a state 0.09 eV lower, with a net moment of 2.0 μB, which isn't counted, since a carrier is in a band or a wide orbital there, which gains too much by exchange with itself in so small a cell.", "With r²SCAN, VASP also relaxed the states that are stable or nearly so in a larger supercell, of 96 atoms whose images lie 13.9 Å apart, and corrected them likewise. That changed their energies by −0.06 eV at +2, +0.03 eV at +1, −0.01 eV at 0, +0.04 eV at −1 and +0.06 eV at −2. In that cell they and the perfect crystal were last relaxed with four k-points in place of one, which by itself changed their energies by up to 0.06 eV. HSE06 wasn't run in that cell, and its energies at those charges are given the same changes. Any other charge takes the change of the nearest one that was repeated.", "As the Fermi level rises through the gap, the defect's charge goes from +2 to +1, then 0. (+2/+1) lies 0.33 eV above the valence-band top and 1.34 eV below the conduction-band bottom. (+1/0) lies 0.70 eV above the valence-band top and 0.97 eV below the conduction-band bottom. No negative state was found to be stable in the gap (though the crossing (0/−1) lies only 0.39 eV inside the conduction band).", "Counting from the valence-band top, the study from r²SCAN's energies, in the same gap, has (+2/+1) at 0.37 eV; (+1/0) at 0.67 eV.", "At a charge of +2, it has 1 Al at 2.56 Å, 3 Ga at 2.62 to 2.65 Å and 6 As at 2.78 Å. At a charge of +1, with one unpaired electron and 73% of the atoms' spin on one Ru, it has 1 Al at 2.53 Å, 3 Ga at 2.59 Å and 6 As at 2.77 to 2.93 Å. At a charge of 0, with two unpaired electrons and 74% of the atoms' spin on one Ru, it has 1 Al at 2.51 Å, 3 Ga at 2.54 Å and 6 As at 2.85 to 2.89 Å.", "At a charge of −2 it can rearrange, but the best such structure that was found misses being stable by 0.41 eV where it comes nearest: it has 3 Ga at 2.39 to 2.49 Å, 3 As at 2.44 to 2.59 Å and 1 Al at 2.57 Å, and one Ga atom has moved 1.3 Å towards it.", "The defect's own relaxation in HSE06 gained 0.02 eV at +4, 0.01 eV at +3, 0.01 eV at +2, 0.01 eV at +1, 0.00 eV at 0, 0.01 eV at −1, 0.02 eV at −2, 0.02 eV at −3 and 0.02 eV at −4.", "At a charge of +1 the defect can capture an electron from the conduction-band bottom, which frees 0.97 eV. The atoms then move, by 2.9 amu^½ Å in mass-weighted distance, and give 0.18 eV to phonons, so the emission peaks at 0.79 eV. Of that relaxation, 0.03 eV is the correction for the cell's size, mostly for the ions' polarisation beyond it. The motion and its forces are only those within the cell. By the forces that set off that motion, the phonons' mean energy is 24 meV, and so the Huang–Rhys factor is 7.7. That makes the band 0.15 eV wide at half its height in the cold, and 0.24 eV at 300 K. The two states' parabolas cross 0.86 eV up, which is the classical barrier to capture without light. Any error in HSE06's gap passes into these energies. Stiff modes rule the phonons' mean energy, so the Huang–Rhys factor is a lower bound. This isn't the light of a transition within Ru's own d or f shells, which wasn't calculated. This hybrid's light, as it's calculated here, wasn't checked against measurement.", "Where Ru has a partly filled d or f shell, its levels are less sure, since its starting structures and spins come from semilocal functionals, and a hybrid too can misplace such a shell."], "on DD-RSH-CAM": ["Our DFT code then relaxed the perfect cell and nine of the defect's structures in DD-RSH-CAM, on the same lattice. The perfect cell's atoms moved by up to 0.01 Å, which gained 0.01 eV, and the defect's structures were given the same moves beforehand. The valence-band top and the gap of 1.89 eV are DD-RSH-CAM's by our DFT code for the crystal's own cell, whose atoms were relaxed likewise, but on a k-mesh and with its symmetry kept. That widened the gap by 0.01 eV. DD-RSH-CAM's share of exact exchange falls from 100% at short range to 9% at long range, which is the inverse of the crystal's electronic permittivity, and is half way between at 0.4 Å.", "At each structure's end our DFT code searched for a lower electronic state, with the net spin free. The atoms were held in that search, so it can miss a state that is lower only once they have moved. At a charge of +4 it found a state 0.08 eV lower, with a net moment of 2.0 μB, which isn't counted, since a carrier is in a band or a wide orbital there, which gains too much by exchange with itself in so small a cell.", "With r²SCAN, VASP also relaxed the states that are stable or nearly so in a larger supercell, of 96 atoms whose images lie 13.9 Å apart, and corrected them likewise. That changed their energies by −0.06 eV at +2, +0.03 eV at +1, −0.01 eV at 0, +0.04 eV at −1 and +0.06 eV at −2. In that cell they and the perfect crystal were last relaxed with four k-points in place of one, which by itself changed their energies by up to 0.06 eV. DD-RSH-CAM wasn't run in that cell, and its energies at those charges are given the same changes. Any other charge takes the change of the nearest one that was repeated.", "As the Fermi level rises through the gap, the defect's charge goes from +2 to +1, then 0. (+2/+1) lies 0.29 eV above the valence-band top and 1.60 eV below the conduction-band bottom. (+1/0) lies 0.63 eV above the valence-band top and 1.26 eV below the conduction-band bottom. No negative state was found to be stable in the gap (though the crossing (0/−1) lies only 0.41 eV inside the conduction band).", "Counting from the valence-band top, the study from r²SCAN's energies, in HSE06's gap of 1.7 eV, has (+2/+1) at 0.37 eV; (+1/0) at 0.67 eV. That puts (+2/+1) 1.30 eV and (+1/0) 1.00 eV below HSE06's conduction-band bottom.", "At a charge of +2, it has 1 Al at 2.56 Å, 3 Ga at 2.63 to 2.66 Å and 6 As at 2.77 Å. At a charge of +1, with one unpaired electron and 76% of the atoms' spin on one Ru, it has 1 Al at 2.53 Å, 3 Ga at 2.60 Å and 6 As at 2.76 to 2.93 Å. At a charge of 0, with two unpaired electrons and 78% of the atoms' spin on one Ru, it has 1 Al at 2.50 Å, 3 Ga at 2.55 Å and 6 As at 2.84 to 2.88 Å.", "At a charge of −2 it can rearrange, but the best such structure that was found misses being stable by 0.41 eV where it comes nearest: it has 3 Ga at 2.39 to 2.49 Å, 3 As at 2.43 to 2.57 Å and 1 Al at 2.55 Å, and one Ga atom has moved 1.3 Å towards it.", "The defect's own relaxation in DD-RSH-CAM gained 0.03 eV at +4, 0.03 eV at +3, 0.02 eV at +2, 0.01 eV at +1, 0.00 eV at 0, 0.01 eV at −1, 0.04 eV at −2, 0.04 eV at −3 and 0.05 eV at −4.", "At a charge of +1 the defect can capture an electron from the conduction-band bottom, which frees 1.26 eV. The atoms then move, by 2.9 amu^½ Å in mass-weighted distance, and give 0.19 eV to phonons, so the emission peaks at 1.07 eV. Of that relaxation, 0.03 eV is the correction for the cell's size, mostly for the ions' polarisation beyond it. The motion and its forces are only those within the cell. By the forces that set off that motion, the phonons' mean energy is 24 meV, and so the Huang–Rhys factor is 8.2. That makes the band 0.16 eV wide at half its height in the cold, and 0.24 eV at 300 K. The two states' parabolas cross 1.5 eV up, which is the classical barrier to capture without light. Any error in DD-RSH-CAM's gap passes into these energies. Stiff modes rule the phonons' mean energy, so the Huang–Rhys factor is a lower bound. This isn't the light of a transition within Ru's own d or f shells, which wasn't calculated. This hybrid's light, as it's calculated here, wasn't checked against measurement.", "Where Ru has a partly filled d or f shell, its levels are less sure, since its starting structures and spins come from semilocal functionals, and a hybrid too can misplace such a shell. That near the valence-band top, and at so high a charge, (+2/+1) may not lie in the gap at all, given the error of the correction for the cell's size."]}, "run_times": ["HSE06 single point, with a search for lower states, in our DFT code, 2 runs (48 to 49 atoms): 184 to 642 s each on 8 vCPUs (AMD EPYC, Intel Xeon).", "HSE06 relaxation, with a search for lower states, in our DFT code, 10 runs (48 to 49 atoms): 74 to 805 s each on 8 vCPUs (AMD EPYC, Intel Xeon).", "HSE06 band edges of the host in our DFT code, 2 runs (8 atoms): 12 s each on 16 vCPUs (AMD EPYC).", "HSE06 relaxation of the host's own cell in our DFT code (8 atoms): 14 s on 8 vCPUs (AMD EPYC).", "DD-RSH-CAM single point, with a search for lower states, in our DFT code, 2 runs (48 to 49 atoms): 190 to 301 s each on 8 vCPUs (AMD EPYC).", "DD-RSH-CAM relaxation, with a search for lower states, in our DFT code, 10 runs (48 to 49 atoms): 203 to 1,859 s each on 8 vCPUs (AMD EPYC, Intel Xeon).", "DD-RSH-CAM band edges of the host in our DFT code, 2 runs (8 atoms): 10 to 16 s each on 16 vCPUs (AMD EPYC, Intel Xeon).", "DD-RSH-CAM relaxation of the host's own cell in our DFT code (8 atoms): 29 s on 8 vCPUs (Intel Xeon).", "HSE06 single point of a reference in our DFT code (2 atoms): 35 s on 8 vCPUs (AMD EPYC).", "r²SCAN single point, with a search for lower states, in our DFT code, 4 runs (48 to 49 atoms): 39 to 93 s each on 8 vCPUs (AMD EPYC).", "r²SCAN single point of a reference in our DFT code (2 atoms): 6 s on 8 vCPUs (AMD EPYC).", "G₀W₀ of the host in our DFT code (8 atoms): 11 s on 16 vCPUs (AMD EPYC).", "G₀W₀ of a doped supercell in our DFT code (49 atoms): 49 s on 16 vCPUs (AMD EPYC)."]}